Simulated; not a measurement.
{"formula": "C11H18N4O2S2", "space_group": "P-1", "property": "electric field gradients and quadrupole couplings", "method": {"name": "r²SCAN+rVV10", "program": "dft", "known_error": "In our tests on 74 crystals, 83 quadrupole couplings of various elements lay typically 10% from the measured ones, and within 25% four times in five, though small ones can be far off."}, "notes": ["The gradients are for atoms at rest. Vzz is the tensor's principal value of largest size. A coupling is the size of eQVzz/h, for the isotope's tabulated quadrupole moment Q (Stone, IAEA, INDC(NDS)-0833, 2021). A site's number counts its element's sites in the structure's order.", "Our tests had no ²H, and no ¹⁴N in a molecule. Where water or a CH₃, NH₃ or NH₄ group turns, a measured coupling is an average, and can be far smaller.", "The remaining notes are on the crystal's structure and ground state.", "In a crystal of molecules, the gap in r²SCAN+rVV10 was typically 35 to 45% narrower than by G₀W₀ in our tests."], "caution": "Some of these results are doubtful; see the notes after them.", "values": {"sites": {"C1": {"Vzz_1e21_V_per_m2": 1.92, "asymmetry": 0.71}, "C2": {"Vzz_1e21_V_per_m2": 2.5, "asymmetry": 0.79}, "C3": {"Vzz_1e21_V_per_m2": 2.64, "asymmetry": 0.81}, "C4": {"Vzz_1e21_V_per_m2": 3.27, "asymmetry": 0.32}, "C5": {"Vzz_1e21_V_per_m2": 3.12, "asymmetry": 0.52}, "C6": {"Vzz_1e21_V_per_m2": 2.52, "asymmetry": 0.2}, "C7": {"Vzz_1e21_V_per_m2": 2.52, "asymmetry": 0.55}, "C8": {"Vzz_1e21_V_per_m2": 2.48, "asymmetry": 0.9}, "C9": {"Vzz_1e21_V_per_m2": 3.25, "asymmetry": 0.34}, "C10": {"Vzz_1e21_V_per_m2": -2.7, "asymmetry": 0.87}, "C11": {"Vzz_1e21_V_per_m2": 2.93, "asymmetry": 0.49}, "H1": {"Vzz_1e21_V_per_m2": 2.51, "asymmetry": 0.04, "isotope": "2H", "quadrupole_coupling_size_MHz": 0.174, "highest_NQR_line_MHz": 0.132}, "H2": {"Vzz_1e21_V_per_m2": 2.66, "asymmetry": 0.04, "isotope": "2H", "quadrupole_coupling_size_MHz": 0.184, "highest_NQR_line_MHz": 0.14}, "H3": {"Vzz_1e21_V_per_m2": 2.61, "asymmetry": 0.06, "isotope": "2H", "quadrupole_coupling_size_MHz": 0.18, "highest_NQR_line_MHz": 0.138}, "H4": {"Vzz_1e21_V_per_m2": 2.77, "asymmetry": 0.04, "isotope": "2H", "quadrupole_coupling_size_MHz": 0.191, "highest_NQR_line_MHz": 0.145}, "H5": {"Vzz_1e21_V_per_m2": 2.75, "asymmetry": 0.05, "isotope": "2H", "quadrupole_coupling_size_MHz": 0.19, "highest_NQR_line_MHz": 0.145}, "H6": {"Vzz_1e21_V_per_m2": 2.59, "asymmetry": 0.07, "isotope": "2H", "quadrupole_coupling_size_MHz": 0.179, "highest_NQR_line_MHz": 0.137}, "H7": {"Vzz_1e21_V_per_m2": 2.57, "asymmetry": 0.03, "isotope": "2H", "quadrupole_coupling_size_MHz": 0.178, "highest_NQR_line_MHz": 0.135}, "H8": {"Vzz_1e21_V_per_m2": 2.78, "asymmetry": 0.03, "isotope": "2H", "quadrupole_coupling_size_MHz": 0.192, "highest_NQR_line_MHz": 0.146}, "H9": {"Vzz_1e21_V_per_m2": 2.66, "asymmetry": 0.09, "isotope": "2H", "quadrupole_coupling_size_MHz": 0.184, "highest_NQR_line_MHz": 0.142}, "H10": {"Vzz_1e21_V_per_m2": 2.75, "asymmetry": 0.02, "isotope": "2H", "quadrupole_coupling_size_MHz": 0.19, "highest_NQR_line_MHz": 0.144}, "H11": {"Vzz_1e21_V_per_m2": 2.57, "asymmetry": 0.07, "isotope": "2H", "quadrupole_coupling_size_MHz": 0.178, "highest_NQR_line_MHz": 0.137}, "H12": {"Vzz_1e21_V_per_m2": 2.49, "asymmetry": 0.04, "isotope": "2H", "quadrupole_coupling_size_MHz": 0.172, "highest_NQR_line_MHz": 0.13}, "H13": {"Vzz_1e21_V_per_m2": 2.62, "asymmetry": 0.06, "isotope": "2H", "quadrupole_coupling_size_MHz": 0.181, "highest_NQR_line_MHz": 0.138}, "H14": {"Vzz_1e21_V_per_m2": 2.72, "asymmetry": 0.06, "isotope": "2H", "quadrupole_coupling_size_MHz": 0.188, "highest_NQR_line_MHz": 0.144}, "H15": {"Vzz_1e21_V_per_m2": 2.79, "asymmetry": 0.07, "isotope": "2H", "quadrupole_coupling_size_MHz": 0.192, "highest_NQR_line_MHz": 0.148}, "H16": {"Vzz_1e21_V_per_m2": 2.55, "asymmetry": 0.07, "isotope": "2H", "quadrupole_coupling_size_MHz": 0.176, "highest_NQR_line_MHz": 0.135}, "H17": {"Vzz_1e21_V_per_m2": 2.69, "asymmetry": 0.03, "isotope": "2H", "quadrupole_coupling_size_MHz": 0.186, "highest_NQR_line_MHz": 0.14}, "H18": {"Vzz_1e21_V_per_m2": 2.66, "asymmetry": 0.02, "isotope": "2H", "quadrupole_coupling_size_MHz": 0.183, "highest_NQR_line_MHz": 0.139}, "O1": {"Vzz_1e21_V_per_m2": 21.2, "asymmetry": 0.89, "isotope": "17O", "quadrupole_coupling_size_MHz": 13.2, "highest_NQR_line_MHz": 3.54}, "O2": {"Vzz_1e21_V_per_m2": 21.6, "asymmetry": 0.8, "isotope": "17O", "quadrupole_coupling_size_MHz": 13.4, "highest_NQR_line_MHz": 3.66}, "N1": {"Vzz_1e21_V_per_m2": -9.58, "asymmetry": 0.11, "Vzz_axis": "at 77° to its shortest bond (to C)", "isotope": "14N", "quadrupole_coupling_size_MHz": 4.73, "highest_NQR_line_MHz": 3.68}, "N2": {"Vzz_1e21_V_per_m2": -11.3, "asymmetry": 0.04, "Vzz_axis": "at 73° to its shortest bond (to C)", "isotope": "14N", "quadrupole_coupling_size_MHz": 5.57, "highest_NQR_line_MHz": 4.23}, "N3": {"Vzz_1e21_V_per_m2": -8.86, "asymmetry": 0.07, "Vzz_axis": "at 79° to its shortest bond (to C)", "isotope": "14N", "quadrupole_coupling_size_MHz": 4.38, "highest_NQR_line_MHz": 3.36}, "N4": {"Vzz_1e21_V_per_m2": 2.27, "asymmetry": 0.3, "Vzz_axis": "at 30° to its shortest bond (to O)", "isotope": "14N", "quadrupole_coupling_size_MHz": 1.12, "highest_NQR_line_MHz": 0.927}, "S1": {"Vzz_1e21_V_per_m2": -26.7, "asymmetry": 0.6, "isotope": "33S", "quadrupole_coupling_size_MHz": 44.7, "highest_NQR_line_MHz": 23.7}, "S2": {"Vzz_1e21_V_per_m2": -26.5, "asymmetry": 0.66, "isotope": "33S", "quadrupole_coupling_size_MHz": 44.5, "highest_NQR_line_MHz": 23.8}}}, "structure": {"cell": {"a": 7.933, "b": 9.023, "c": 9.999, "alpha": 81.01, "beta": 82.85, "gamma": 66.6}, "sites": [["C", "2i", 0.0021, 0.1024, 0.2922], ["C", "2i", 0.0203, 0.2212, 0.0478], ["C", "2i", 0.0745, 0.8408, 0.8452], ["C", "2i", 0.1293, 0.3337, 0.8501], ["C", "2i", 0.2101, 0.5968, 0.1127], ["C", "2i", 0.2571, 0.0486, 0.4222], ["C", "2i", 0.2632, 0.4187, 0.4269], ["C", "2i", 0.284, 0.64, 0.2287], ["C", "2i", 0.2879, 0.236, 0.9392], ["C", "2i", 0.2857, 0.108, 0.1825], ["C", "2i", 0.4705, 0.3652, 0.3976], ["H", "2i", 0.0373, 0.9698, 0.3136], ["H", "2i", 0.1032, 0.8423, 0.6287], ["H", "2i", 0.0909, 0.4654, 0.8459], ["H", "2i", 0.1575, 0.3006, 0.7474], ["H", "2i", 0.1679, 0.0825, 0.5137], ["H", "2i", 0.2079, 0.4748, 0.1392], ["H", "2i", 0.2044, 0.3631, 0.3659], ["H", "2i", 0.2288, 0.3872, 0.5337], ["H", "2i", 0.3037, 0.5942, 0.0227], ["H", "2i", 0.2852, 0.7614, 0.2019], ["H", "2i", 0.3007, 0.9165, 0.4204], ["H", "2i", 0.3347, 0.9795, 0.1635], ["H", "2i", 0.3696, 0.118, 0.9035], ["H", "2i", 0.3776, 0.2984, 0.9498], ["H", "2i", 0.3794, 0.0742, 0.4268], ["H", "2i", 0.4059, 0.1349, 0.1925], ["H", "2i", 0.4635, 0.6264, 0.5161], ["H", "2i", 0.4671, 0.7595, 0.6279], ["O", "2i", 0.2774, 0.9539, 0.76], ["O", "2i", 0.2805, 0.8628, 0.976], ["N", "2i", 0.0242, 0.7091, 0.0805], ["N", "2i", 0.1613, 0.1417, 0.3026], ["N", "2i", 0.1897, 0.2119, 0.0684], ["N", "2i", 0.2164, 0.8845, 0.8624], ["S", "2i", 0.1567, 0.6381, 0.3915], ["S", "2i", 0.4792, 0.5044, 0.7478]], "relaxed_in": "r²SCAN+rVV10", "starting_structure": "a measured one from the Crystallography Open Database"}, "ground_state": {"method": "r²SCAN+rVV10", "program": "dft", "energy_above_hull_meV_per_atom": 284, "magnetic_order": "none"}, "notes_on_the_results": {"notes": ["By Löwdin's projections, N1's p orbital along the axis of Vzz holds 1.60 electrons, and the two across it 1.16 each on average; N2's p orbital along the axis of Vzz holds 1.68 electrons, and the two across it 1.13 each on average; N3's p orbital along the axis of Vzz holds 1.58 electrons, and the two across it 1.16 each on average. These counts move charge from anions to cations, so they compare only between sites with like neighbours, and to about 0.03 electron. In our tests such counts followed large changes of a gradient, but not always those of about 10%.", "Where the asymmetry is near 1, Vzz's sign and axis say little.", "The remaining notes are on the crystal's structure and ground state.", "Its volume ends 7% smaller than in the measured structure from which it began. The calculation leaves out thermal and zero-point expansion."]}, "run_times": {"this_property": ["r²SCAN+rVV10 single point with electric field gradients (74 atoms, 75 k-points): 26 s on 16 vCPUs (AMD EPYC).", "r²SCAN+rVV10 single point (74 atoms, 75 k-points): 39 s on 16 vCPUs (AMD EPYC).", "Together these used 17 vCPU-minutes."]}}